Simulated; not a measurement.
{"formula": "K2Sb2Te3Se", "space_group": "P1", "property": "Bader charges", "method": {"name": "r²SCAN+rVV10, with Bader's analysis of the density", "program": "our DFT code", "known_error": "In our tests on over 100 crystals, our DFT code's and VASP's mean charges of an element differed by 0.01 e in the median, and by about 0.3 e at most, in perchlorates, where our DFT code's match a calculation with all the electrons."}, "notes": ["Sites are numbered by element in the order of the structure's list, and are given only where an element's atoms differ by 0.05 e or more.", "A Bader charge is not an oxidation state: in a salt it's usually smaller, and in an alloy it also counts how the atoms share the space.", "Our own script averages the atoms' charges, and gives any maximum of the density on a bond between two like atoms of a non-metal or metalloid to those atoms.", "The values leave out spin–orbit coupling.", "The remaining notes are on the crystal's structure and ground state.", "Without spin–orbit coupling, a narrow gap in r²SCAN+rVV10 of a compound of Sb, Te, Hg or Tl can be too wide as well as too narrow."], "structure": {"cell": {"a": 6.662, "b": 6.865, "c": 7.618, "alpha": 111.6, "beta": 108.96, "gamma": 94.54}, "sites": [["K", "1a", 0, 0, 0], ["K", "1a", 0.3126, 0.7107, 0.5327], ["Sb", "1a", 0.5529, 0.4219, 0.9956], ["Sb", "1a", 0.7282, 0.2583, 0.4848], ["Te", "1a", 0.323, 0.2049, 0.5198], ["Te", "1a", 0.7833, 0.6578, 0.4645], ["Te", "1a", 0.9569, 0.4758, 0.9525], ["Se", "1a", 0.5167, 0.0634, 0.0286]], "relaxed_in": "r²SCAN+rVV10", "starting_structure": "a calculated one from the Open Quantum Materials Database"}, "values": {"mean_charges_e": {"K": 0.8, "Sb": 0.67, "Te": -0.69, "Se": -0.88}, "charges_of_unlike_sites_e": {"Sb1": 0.71, "Sb2": 0.63}, "mean_basin_volumes_Å3": {"K": 22.5, "Sb": 31.4, "Te": 49.6, "Se": 41.7}}, "ground_state": {"method": "r²SCAN+rVV10", "program": "our DFT code", "energy_above_hull_meV_per_atom": 27, "magnetic_order": "none"}, "run_times": {"this_property": ["Our DFT code, r²SCAN+rVV10 single point with Bader charges (8 atoms, 150 k-points): 42 s on 16 vCPUs (Intel Xeon)."]}}